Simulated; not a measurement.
{"formula": "K3Al2(PO4)3", "space_group": "Pna2_1", "property": "orbital make-up of the electronic states", "method": {"name": "r²SCAN, with Löwdin's projections of the states", "program": "our DFT code", "known_error": "In our tests on 61 crystals, our DFT code and VASP agreed within 0.05 eV on a centre and 1 point on a share nine times in ten, but another choice of orbitals often changes a share by 10 to 60% of itself, and typically moves a centre by 0.1 eV, or by 0.3 for an early metal's d and 0.7 for a metal's p."}, "notes": ["Our DFT code projects the states on free atoms' orbitals, made orthogonal by Löwdin's method, and our own script averages over energy, so counts and shares are approximate.", "A shell's centre is the mean energy of the middle 80% of its filled states, over all its element's atoms, and its marks are the means around their 10% and 90% points. Its count includes its share of the bonds, so a formally empty shell has one too.", "What a shell has below the lowest energy that is counted, as in the 2s bands of N, O and F, is left out, so its count can be short.", "Energies are from the valence-band top, and states are counted down to −12 eV, or −17 for K 3p. A shell may have gaps between its marks, so its centre is a mean and needn't be a level. Weight in a distant band can pull a mark far out, and the centre too.", "The shares of the highest filled and the lowest empty state are means over any states that are degenerate with them. Those within 0.3 eV can differ, since a flatter band nearby can outweigh that state.", "The remaining notes are on the crystal's structure and ground state.", "The gap in r²SCAN is typically 20 to 30% too narrow, by our tests."], "caution": "Some of these results are doubtful; see the notes after them.", "structure": {"cell": {"a": 8.653, "b": 16.926, "c": 8.468}, "sites": [["K", "4a", 0.0106, 0.0982, 0], ["K", "4a", 0.046, 0.856, 0.0261], ["K", "4a", 0.1763, 0.4914, 0.7239], ["Al", "4a", 0.13, 0.332, 0.1829], ["Al", "4a", 0.1501, 0.6607, 0.194], ["P", "4a", 0.1581, 0.2862, 0.8362], ["P", "4a", 0.2074, 0.6874, 0.8288], ["P", "4a", 0.2382, 0.9976, 0.7561], ["O", "4a", 0.0296, 0.294, 0.7095], ["O", "4a", 0.0395, 0.6614, 0.7933], ["O", "4a", 0.0785, 0.2936, 0.9993], ["O", "4a", 0.0883, 0.0297, 0.6912], ["O", "4a", 0.1278, 0.5599, 0.2254], ["O", "4a", 0.1753, 0.1326, 0.2599], ["O", "4a", 0.2099, 0.4248, 0.1535], ["O", "4a", 0.2161, 0.8454, 0.309], ["O", "4a", 0.2158, 0.1994, 0.8279], ["O", "4a", 0.2219, 0.6903, 0.011], ["O", "4a", 0.2261, 0.7743, 0.7732], ["O", "4a", 0.2349, 0.976, 0.929]], "relaxed_in": "r²SCAN", "starting_structure": "a measured one from the Crystallography Open Database"}, "values": {"filled_shells": {"K 3p": {"electrons_per_atom": 6.0, "centre_eV": -11.26, "lower_mark_eV": -11.6, "upper_mark_eV": -11.0}, "Al 3p": {"electrons_per_atom": 0.7, "centre_eV": -5.15, "lower_mark_eV": -8.5, "upper_mark_eV": -2.5}, "P 3p": {"electrons_per_atom": 1.1, "centre_eV": -5.29, "lower_mark_eV": -7.3, "upper_mark_eV": -2.5}, "O 2p": {"electrons_per_atom": 5.1, "centre_eV": -3.01, "lower_mark_eV": -7.0, "upper_mark_eV": -0.7}}, "shares_within_0.3_eV_of_the_valence_band_top_percent": {"O 2p": 98, "P 3p": 1, "the rest": 2}, "shares_within_0.3_eV_of_the_conduction_band_bottom_percent": {"O 2p": 2, "Al 3p": 2, "the rest": 96}, "shares_of_the_highest_filled_state_percent": {"O 2p": 98, "P 3p": 1, "the rest": 2}, "shares_of_the_lowest_empty_state_percent": {"Al 3p": 1, "O 2p": 1, "the rest": 98}}, "ground_state": {"method": "r²SCAN", "program": "our DFT code", "energy_above_hull_meV_per_atom": 0, "magnetic_order": "none"}, "notes_on_the_results": {"notes": ["The highest energy at which K 3p holds most of the states is −10.98 eV, and the next band begins 1.30 eV above that.", "The rest of the states lies in shells that aren't named, such as most elements' outer s, or in no orbital, as between the atoms. At the conduction-band bottom it is so large that the named shells are a poor description. Most metals' empty p shells aren't projected on, so their neighbours' counts and shares take in part of that weight."]}, "run_times": {"this_property": ["Our DFT code, r²SCAN single point with density of states (80 atoms, 3×3×3 k-mesh, 196-point k-mesh for the density of states): 10 min on 16 vCPUs (AMD EPYC)."]}}